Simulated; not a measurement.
{"formula": "Cs2RbSr2Cl7", "space_group": "I4/mmm", "property": "effective masses", "method": {"name": "r²SCAN+rVV10 without spin–orbit coupling or phonons, as the bare bands' conductivity masses, averaged over each edge's carriers at 300 K", "program": "The DFT code and BoltzTraP2 26.3.1", "known_error": "We have no test on bands as narrow as its holes', whose masses depend strongly on the functional, and whose real carriers often hop as small polarons, while in our tests the electrons' masses of 12 semiconductors were 8% off HSE06's."}, "notes": ["A carrier's mass is the harmonic mean over directions.", "The distance to the next band is the least at one k-point, among the states within 0.1 eV of the edge.", "Coordinates of k are in the reciprocal axes of the conventional cell.", "The remaining notes are on the crystal's structure and ground state.", "The gap of a halide in r²SCAN+rVV10 is typically 25 to 35% too narrow, by our tests."], "structure": {"cell": {"a": 5.589, "c": 28.229}, "sites": [["Cs", "4e", 0, 0, 0.1811], ["Rb", "2a", 0, 0, 0], ["Sr", "4e", 0, 0, 0.4], ["Cl", "2b", 0, 0, 0.5], ["Cl", "4e", 0, 0, 0.3001], ["Cl", "8g", 0, 0.5, 0.0942]], "relaxed_in": "r²SCAN+rVV10", "starting_structure": "a calculated one from the Alexandria database"}, "values": {"electron_mass_mₑ": 0.45, "electron_masses_by_direction_mₑ": {"in the ab plane": 0.44, "along c": 0.48}, "electron_density_of_states_mass_mₑ": 0.45, "effective_density_of_conduction_states_at_300_K_per_cm3": 7.5e+18, "conduction_bottom_at": "Γ", "distance_to_the_next_conduction_band_eV": 0.62, "hole_mass_mₑ": 6.7, "hole_masses_by_direction_mₑ": {"in the ab plane": 6.0, "along c": 8.6}, "hole_density_of_states_mass_mₑ": 8.4, "effective_density_of_valence_states_at_300_K_per_cm3": 6.1e+20, "valence_top_at": "zone-boundary point k = (0.5, 0.5, 0)", "distance_to_the_next_valence_band_eV": 0.0}, "ground_state": {"method": "r²SCAN+rVV10", "program": "dft", "energy_above_hull_meV_per_atom": 61, "magnetic_order": "none"}, "run_times": {"this_property": ["r²SCAN+rVV10 single point with band energies, 3 runs (12 atoms, 25 k-points): from 9 s (bands at 21 k-points) to 16 s (bands at 18 k-points) on 4 vCPUs (Intel Xeon), summing to 34 s.", "r²SCAN+rVV10 single point with band energies, 4 runs (12 atoms, 25 k-points): from 6 s (bands at 130 k-points) to 27 s (bands at 320 k-points) on 16 vCPUs, summing to 64 s.", "BoltzTraP2, band interpolation and Boltzmann transport (12 atoms, 11 bands, 247 irreducible k-points): 8 s on 4 vCPUs (Intel Xeon).", "Together these used 20 vCPU-minutes."]}}